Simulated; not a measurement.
{"formula": "SrAu2GaGe", "space_group": "P4/nmm", "property": "relaxed structure and formation energy", "method": {"name": "r²SCAN", "program": "our DFT code", "known_error": "On alloys and other crystals with few anions or none in our tests, it missed measured formation enthalpies by 0.05 eV per atom and volumes by 1.5% on average. Its competing phases and elements may have used any of our builds. Put on one zero, their energies agreed within 0.13 meV per atom in nine of ten, but about one magnetic run in fifty ended in another state."}, "notes": ["A learned potential took the relaxation's first steps, and DFT finished it. No distortion of lower symmetry was looked for, except any that an order of spins or orbitals brings, so the crystal may be unstable against one.", "The values with spin–orbit coupling rest on a further run, with no atom moved. All the others leave it out. In our tests on six compounds, our DFT code and VASP differed by 0.01 eV per atom on average in the coupling's effect on the formation energy.", "The hull is built from a list of measured and predicted phases of these elements, in the same method. Most of those were relaxed by a learned potential and then loosely by DFT, which in a few left the potential's cell as it was.", "In our tests the cohesive energies of 22 transition metals missed by 0.4 eV per atom on average, and a compound carries its elements' errors in proportion.", "The states at the Fermi level are averaged over about 0.1 eV.", "A label such as Au1 counts that element's sites, in the structure's order.", "The formation energy is relative to fcc Sr (ferromagnetic in r²SCAN, unlike the real metal; the moments lower that metal by about 8 meV per Sr atom), fcc Au, α-Ga and diamond Ge.", "Our list of phases has no other structure of this formula, so none was compared."], "structure": {"origin_choice": 2, "cell": {"a": 4.476, "c": 10.63}, "sites": [["Sr", "2c", 0.25, 0.25, 0.2459], ["Au", "2a", 0.75, 0.25, 0], ["Au", "2c", 0.25, 0.25, 0.6269], ["Ga", "2b", 0.75, 0.25, 0.5], ["Ge", "2c", 0.25, 0.25, 0.8672]], "relaxed_in": "r²SCAN", "before_relaxation": {"source": "a calculated one from the Open Quantum Materials Database", "space_group": "P4/nmm", "origin_choice": 2, "cell": {"a": 4.516, "c": 10.791}, "sites": [["Sr", "2c", 0.25, 0.25, 0.2456], ["Au", "2a", 0.75, 0.25, 0], ["Au", "2c", 0.25, 0.25, 0.6282], ["Ga", "2b", 0.75, 0.25, 0.5], ["Ge", "2c", 0.25, 0.25, 0.8674]]}}, "values": {"formation_energy_eV_per_atom": -0.587, "energy_above_hull_meV_per_atom": 0, "cohesive_energy_eV_per_atom": 3.66, "band_gap_eV": 0.0, "states_at_fermi_level_per_eV_per_atom": 0.41, "unenhanced_sommerfeld_coefficient_mJ_per_K2_per_mol_of_atoms": 0.96, "density_g_per_cm3": 9.73, "volume_Å3_per_atom": 21.3, "magnetic_order": "none", "formation_energy_with_spin_orbit_eV_per_atom": -0.606, "band_gap_with_spin_orbit_eV": 0.0, "states_at_fermi_level_with_spin_orbit_per_eV_per_atom": 0.41, "dimensions_of_bonding": 3, "is_polar": false, "nearest_neighbours_Å": {"Au–Ge": 2.56, "Au–Ga": 2.61, "Sr–Ge": 3.39}, "neighbours": {"Sr": "4 Ge at 3.39 Å, 8 Au at 3.44 Å and 4 Ga at 3.51 Å [1 more Ge at 4.02 Å]", "Au1": "4 Ge at 2.65 Å, 4 Au at 3.16 Å and 4 Sr at 3.44 Å", "Au2": "1 Ge at 2.56 Å, 4 Ga at 2.61 Å and 4 Sr at 3.44 Å", "Ga": "4 Au at 2.61 Å, 4 Ga at 3.16 Å and 4 Sr at 3.51 Å", "Ge": "5 Au (1 at 2.56 and 4 at 2.65 Å) and 4 Sr at 3.39 Å [1 more Sr at 4.02 Å]"}, "lowest_mixture_of_other_formulas": [{"formula": "Sr2Au6Ga3", "space_group": "R-3c", "share_of_atoms": 0.6, "formation_energy_eV_per_atom": -0.605, "structure_is_from": "the Materials Project"}, {"formula": "Sr2AuGe3", "space_group": "Fmmm", "share_of_atoms": 0.218, "formation_energy_eV_per_atom": -0.722, "structure_is_from": "OQMD"}, {"formula": "SrAu2Ga2", "space_group": "P4/nmm", "share_of_atoms": 0.091, "formation_energy_eV_per_atom": -0.64, "structure_is_from": "the Materials Project"}, {"formula": "Ge", "share_of_atoms": 0.091}], "energy_above_that_mixture_meV_per_atom": -9}, "notes_on_the_results": {"notes": ["The relaxed crystal is itself among the listed phases, one from OQMD.", "No lower state came from starting with parallel spins."]}, "run_times": {"relaxation_and_ground_state": ["The learned potential PET-MAD, first guess at the structure, which DFT may not use (10 atoms): 12 s on 4 vCPUs (AMD EPYC).", "Our DFT code, r²SCAN single point, 5 runs (10 atoms): from 10 s (144 k-points, light settings) to 19 s (432 k-points) on 4 vCPUs (AMD EPYC), summing to 72 s.", "Our DFT code, r²SCAN relaxation, 2 runs (10 atoms, 4 steps): 8 s (196 k-points) and 10 s (432 k-points) on 16 vCPUs (AMD EPYC).", "Our DFT code, r²SCAN single point with band energies (10 atoms, 200 k-points, bands at 121 k-points): 10 s on 16 vCPUs (AMD EPYC).", "Our DFT code, r²SCAN single point with density of states (10 atoms, 147 k-points, 1,176-point k-mesh for the density of states): 7 s on 16 vCPUs (AMD EPYC).", "Our DFT code, r²SCAN+SOC single point with density of states (10 atoms, 147 k-points, 1,176-point k-mesh for the density of states): 35 s on 16 vCPUs (AMD EPYC).", "Together these used 24 vCPU-minutes."]}}